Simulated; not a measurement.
{"formula": "TaSi2", "space_group": "P6_222", "property": "dilute substitutional solute", "of": {"solute": "Sb"}, "method": {"name": "r²SCAN supercell, relaxed in a fixed cell and corrected for its strain", "program": "dft", "known_error": "In pure non-magnetic metals, plain r²SCAN missed 22 measured heats of solution by 0.13 eV on average and up to 0.5, 32 changes of volume by 0.6 Å³ and up to 3.8, with transition metals' the worst, and 18 bindings with a vacancy by 0.07 eV and up to 0.2, and all three heats at saturation were 0.3 to 0.7 eV too high; no compound was checked."}, "notes": ["One atom of Sb took the place of one of Si or Ta in a supercell of 72 atoms that repeats every 9.6 Å, and the atoms were relaxed in the fixed cell. Each of two unlike sites was calculated.", "No site between the atoms was calculated. Each relaxation kept its starting symmetry, so a lower form with less would have been missed. Zero-point motion and the entropy of vibrations are left out.", "The values leave out spin–orbit coupling."], "caution": "Some of these results are doubtful; see the notes after them.", "structure": {"cell": {"a": 4.78, "c": 6.555}, "sites": [["Ta", "3c", 0.5, 0, 0], ["Si", "6i", 0.1583, 0.3166, 0]], "relaxed_in": "r²SCAN", "starting_structure": "a calculated one from the Materials Project"}, "values": {"replaces": "Si", "heat_of_solution_from_its_element_eV": 1.71, "chemical_potential_of_the_replaced_atom_for_that_heat_from_its_element_eV": -0.22, "heat_of_solution_at_saturation_eV": 1.71, "change_of_volume_Å3_per_solute_atom": 9.2, "strongest_binding_with_a_neighbouring_vacancy_that_is_not_rare_at_that_chemical_potential_eV": 0.74, "that_vacancy_is_of": "Si"}, "ground_state": {"method": "r²SCAN", "program": "dft", "energy_above_hull_meV_per_atom": 0, "magnetic_order": "none"}, "notes_on_the_results": {"notes": ["Its heat of solution on Si is 1.71 eV, counted from rhombohedral Sb (space group R-3m). That is for the growth of the host that favours the solute most, with a chemical potential, counted from the element at 0 K, of −0.22 eV for Si, in equilibrium with solid Ta₅Si₃ from the Materials Project. It would be 5.16 eV on Ta, in the growth that favours each. So those differences aren't site preferences. In a growth in which the host is poorest in Si, the Sb prefers the site of Si to that of Ta by 3.89 eV. In a growth in which the host is poorest in Ta, the Sb prefers the site of Si to that of Ta by 3.22 eV. None of the compounds of Sb that were calculated would form first in that growth, so the heat at saturation is the same. The higher that is, the less dissolves.", "Relaxing moves the nearest atoms: 5 Si by 0.10 Å outwards on average; 5 Ta by 0.06 Å outwards on average. By the cell's stress and the host's bulk modulus, each atom of Sb would swell the crystal by 9.2 Å³, or 64% of a mean atom's volume. For the fixed cell's strain, 0.03 eV has been taken off its energy there. For so large a misfit, larger cells changed the heats by up to 0.2 eV in our tests. No moment was put on the solute.", "Its binding energy with a vacancy of Si at 2.55 Å is 0.74 eV, so they attract. There the Sb, which is on Si, moves 0.23 Å towards the empty site. With other neighbours it is 0.85 eV for Ta at 2.60 Å, 0.57 eV for Ta at 2.73 Å, 0.56 eV for Si at 2.83 Å and 0.53 eV for Si at 2.62 Å, and no more for the rest. Each is counted from the solute and the vacancy in cells of their own, with every cell corrected for its strain. A lone vacancy takes 1.79 eV on Si and 2.57 eV on Ta, in the growth for which the heat of solution is given. A kind that takes over 0.3 eV more than the cheapest is rare, and its binding doesn't count."]}, "run_times": {"this_property": ["Choice of a supercell: 3 s on 16 vCPUs (AMD EPYC).", "r²SCAN single point, 3 runs (9 atoms, 1,440 k-points): 17 to 19 s each on 4 vCPUs (AMD EPYC), summing to 53 s.", "r²SCAN single point, 20 runs: from 62 s (71 atoms, 18 k-points, spin-polarised) to 5.4 min (71 atoms, 180 k-points) on 16 vCPUs (AMD EPYC), summing to 55 min.", "r²SCAN relaxation in a fixed cell, 20 runs (18 k-points): from 38 s (72 atoms, 4 steps) to 82 s (71 atoms, 6 steps) on 16 vCPUs (AMD EPYC), summing to 19 min.", "Together these used 20 vCPU-hours.", "Its runs, timed or not, include those on the perfect crystal, but not any shared ones behind its elements' energies and its competing phases."]}}